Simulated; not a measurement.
{"formula": "Fe4RuAl5", "space_group": "P4/mmm", "property": "plasma frequency and Fermi velocity", "method": {"name": "r²SCAN", "program": "The DFT code and BoltzTraP2 26.3.1", "known_error": "In our tests on 28 metals, its plasma frequencies missed the measured ones by 13% in the median and were mostly too high, most of all in the magnets Fe and FeSn, at 1.7 and 2.6 times the measured."}, "notes": ["BoltzTraP2 interpolated the bands from 2580 irreducible k-points. The sums over the Fermi surface are at 300 K, without spin–orbit coupling, averaged over magnetic domains. The plasma frequency is Drude's, unscreened. All electrons are taken to have one mean free path λ, which isn't calculated. Correlations that make electrons heavier are left out.", "These are the figures of the magnetic order that is given, and can change much with that order.", "The remaining notes are on the crystal's structure and ground state.", "r²SCAN puts the magnetic metals Cr, Fe and Co too low in energy beside many of their compounds, so one that has been made can seem unstable, most of all where that element is among its competing phases.", "r²SCAN can give a metal moments that are too large, or that the real one lacks, and can choose the wrong order."], "caution": "The crystal's structure or ground state is in some doubt; see the notes after the results.", "structure": {"cell": {"a": 3.053, "c": 13.634}, "sites": [["Fe", "2g", 0, 0, 0.2114], ["Fe", "2g", 0, 0, 0.3956], ["Ru", "1a", 0, 0, 0], ["Al", "1d", 0.5, 0.5, 0.5], ["Al", "2h", 0.5, 0.5, 0.1016], ["Al", "2h", 0.5, 0.5, 0.3023]], "relaxed_in": "r²SCAN", "starting_structure": "a calculated one from the Alexandria database"}, "values": {"plasma_frequency_eV": 2.84, "rms_fermi_velocity_1e5_m_per_s": 3.38, "resistivity_times_mean_free_path_1e-16_ohm_m2": 22.0, "lowest_plasma_frequency_eV": 2.77, "highest_plasma_frequency_eV": 2.88, "resistivity_times_mean_free_path_along_best_axis_1e-16_ohm_m2": 20.3, "resistivity_times_mean_free_path_along_worst_axis_1e-16_ohm_m2": 26.6}, "ground_state": {"method": "r²SCAN", "program": "dft", "energy_above_hull_meV_per_atom": 80, "magnetic_order": "antiferromagnetic"}, "notes_on_the_results": {"notes": ["The plasma frequency is 2.88 eV in the ab plane and 2.77 along c, with a root mean square of 2.84. On their own k-mesh, these sums have 0.34 states per eV and atom at the Fermi level.", "The resistivity times λ is 20.3 × 10⁻¹⁶ Ω m² in the ab plane and 26.6 along c, with a harmonic mean of 22.0.", "The remaining notes are on the crystal's structure and ground state.", "The pattern of the opposed spins is in doubt, since the order that was lowest in rougher runs seems to lack a change of structure by which the ground state gained.", "In its magnetic order, a distortion strains the crystal by up to 2.7%, which is averaged out in the structure that is given."]}, "run_times": {"this_property": ["r²SCAN single point with band energies, 16 runs (20 atoms, 392 k-points, spin-polarised): from 31 s (bands at 70 k-points) to 1.9 min (bands at 430 k-points) on 16 vCPUs (AMD EPYC), summing to 20 min.", "BoltzTraP2, band interpolation and Boltzmann transport, 5 runs (20 atoms, 16 bands): from 3 s (70 irreducible k-points) to 40 s (2,580 irreducible k-points) on 4 vCPUs, summing to 60 s.", "Together these used 5.5 vCPU-hours."]}}